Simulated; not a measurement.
{"formula": "Rb2AgU3Se8", "space_group": "Cm", "property": "Bader charges", "method": {"name": "r²SCAN+rVV10, with Bader's analysis of the density", "program": "our DFT code", "known_error": "In our tests on over 100 crystals, our DFT code's and VASP's mean charges of an element differed by 0.01 e in the median, and by about 0.3 e at most, in perchlorates, where our DFT code's match a calculation with all the electrons."}, "notes": ["Sites are numbered by element in the order of the structure's list, and are given only where an element's atoms differ by 0.05 e or more.", "A Bader charge is not an oxidation state: in a salt it's usually smaller, and in an alloy it also counts how the atoms share the space.", "Our own script averages the atoms' charges, and gives any maximum of the density on a bond between two like atoms of a non-metal or metalloid to those atoms.", "Electrons between the atoms, as in an electride, count as an atom's unless the density has a maximum there.", "The values leave out spin–orbit coupling.", "The remaining notes are on the crystal's structure and ground state.", "A partly filled 5f shell has several states in r²SCAN, and a calculation can end in one that is up to 0.1 eV per atom above the lowest, with another gap and another ranking of the magnetic orders. An order of the 5f electrons can distort a crystal far more here than it really does: in our tests it strained a cubic one by 3.5%.", "The ground state's moments on uranium are the spins alone, without the orbital moments that spin–orbit coupling brings. The real moments on uranium, and their order, may be quite different, or they may vanish.", "r²SCAN puts the filled 5f levels of uranium too high and the empty ones too low, which can close a gap, and then makes its magnetic order unreliable.", "r²SCAN+rVV10 can give a metal moments that are too large, or that the real one lacks, and can choose the wrong order."], "caution": "The crystal's structure or ground state is in some doubt; see the notes after the results.", "values": {"mean_charges_e": {"Rb": 0.83, "Ag": 0.39, "U": 1.99, "Se": -1.0}, "charges_of_unlike_sites_e": {"Se1": -1.09, "Se2": -1.02, "Se3": -0.89, "Se4": -1.02, "Se5": -1.0, "Se6": -1.0}, "mean_basin_volumes_Å3": {"Rb": 29.3, "Ag": 21.0, "U": 20.4, "Se": 37.3}}, "structure": {"cell": {"a": 14.389, "b": 8.158, "c": 8.413, "beta": 106.51}, "sites": [["Rb", "2a", 0, 0, 0], ["Rb", "2a", 0.3359, 0, 0.0058], ["Ag", "2a", 0.4562, 0, 0.5257], ["U", "2a", 0.9168, 0, 0.49], ["U", "4b", 0.1694, 0.2527, 0.4978], ["Se", "2a", 0.1131, 0, 0.6887], ["Se", "2a", 0.2129, 0, 0.31], ["Se", "2a", 0.6411, 0, 0.7084], ["Se", "2a", 0.7195, 0, 0.2974], ["Se", "4b", 0.3659, 0.2531, 0.6805], ["Se", "4b", 0.4744, 0.2546, 0.3072]], "relaxed_in": "r²SCAN+rVV10", "starting_structure": "a calculated one from the Alexandria database"}, "ground_state": {"method": "r²SCAN+rVV10", "program": "our DFT code", "energy_above_hull_meV_per_atom": 68, "magnetic_order": "ferromagnetic", "kind_of_order_is_decided_in_this_method": false}, "notes_on_the_results": {"notes": ["The basins leave out 7% of the cell, where the density is under 0.001 electrons per bohr³.", "The remaining notes are on the crystal's structure and ground state.", "The crystal's relaxation began in space group R3m with 14 atoms in the primitive cell, and didn't keep that symmetry.", "The magnetic order is undecided, since an order that lay near or below parallel spins in rougher runs has no final run on this structure.", "Relaxing the crystal in its magnetic order failed or led to another order, so its structure is not its own minimum.", "The ground state's bands, in r²SCAN+rVV10, touch or overlap only slightly, and that functional can close a real gap."]}, "run_times": {"this_property": ["Our DFT code, r²SCAN+rVV10 single point with Bader charges, with its SCF unconverged (28 atoms, 96 k-points, spin-polarised): 49 min on 16 vCPUs (Intel Xeon).", "Our DFT code, r²SCAN+rVV10 single point with Bader charges (28 atoms, 96 k-points, spin-polarised): 45 min on 32 vCPUs (Intel Xeon).", "Together these used 37 vCPU-hours."]}}